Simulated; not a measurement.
{"formula": "CaRhBi2", "space_group": "P4/nmm", "property": "relaxed structure and formation energy", "method": {"name": "r²SCAN+rVV10", "program": "dft"}, "notes": ["A learned potential took the relaxation's first steps, and DFT finished it. No distortion of lower symmetry was looked for, except any that an order of spins or orbitals brings, so the crystal may be unstable against one.", "The hull is built from a list of measured and predicted phases of these elements, in the same method. Most of those were relaxed by a learned potential and then loosely by DFT, which in a few left the potential's cell as it was.", "In our tests the cohesive energies of 22 transition metals missed by 0.4 eV per atom on average, and a compound carries its elements' errors in proportion.", "Without spin–orbit coupling, which lowers free atoms of Tl, Pb, Bi and Po, the cohesive energy is too high.", "A label such as Bi1 counts that element's sites, in the structure's order.", "The formation energy is relative to fcc Ca, fcc Rh and rhombohedral Bi.", "Our list of phases has no other structure of this formula, so none was compared.", "The magnetic orders were compared without spin–orbit coupling, which is strong on Rh, and can change which is lowest."], "caution": "Some of these results are doubtful; see the notes after them.", "values": {"formation_energy_eV_per_atom": -0.556, "energy_above_hull_meV_per_atom": 32, "cohesive_energy_eV_per_atom": 3.84, "band_gap_eV": 0.0, "states_at_fermi_level_per_eV_per_atom": null, "unenhanced_sommerfeld_coefficient_mJ_per_K2_per_mol_of_atoms": null, "density_g_per_cm3": 9.2, "volume_Å3_per_atom": 25.32, "magnetic_order": "ferromagnetic", "kind_of_order_is_decided_in_this_method": false, "net_moment_μB_per_formula_unit": 0.36, "formation_energy_with_spin_orbit_eV_per_atom": -0.527, "band_gap_with_spin_orbit_eV": 0.0, "states_at_fermi_level_with_spin_orbit_per_eV_per_atom": null, "dimensions_of_bonding": 3, "is_polar": false, "nearest_neighbours_Å": {"Rh–Bi": 2.71, "Bi–Bi": 3.2, "Ca–Rh": 3.26}, "neighbours": {"Ca": "4 Rh at 3.26 Å and 8 Bi (4 at 3.31 and 4 at 3.44 Å) [1 more Bi at 3.84 Å]", "Rh": "4 Bi at 2.71 Å, 4 Rh at 3.20 Å and 4 Ca at 3.26 Å", "Bi1": "4 Bi at 3.20 Å and 4 Ca at 3.44 Å", "Bi2": "4 Rh at 2.71 Å and 4 Ca at 3.31 Å [1 more Ca at 3.84 Å]"}, "lowest_mixture_of_other_formulas": [{"formula": "RhBi2", "space_group": "P2_1/c", "share_of_atoms": 0.34, "formation_energy_eV_per_atom": -0.232, "structure_is_from": "the Materials Project"}, {"formula": "Ca4Rh7Bi6", "space_group": "Im-3m", "share_of_atoms": 0.332, "formation_energy_eV_per_atom": -0.564, "structure_is_from": "Alexandria"}, {"formula": "Ca11Bi10", "space_group": "I4/mmm", "share_of_atoms": 0.328, "formation_energy_eV_per_atom": -0.98, "structure_is_from": "the Materials Project"}], "energy_above_that_mixture_meV_per_atom": 32}, "structure": {"origin_choice": 2, "cell": {"a": 4.532, "c": 9.864}, "sites": [["Ca", "2c", 0.25, 0.25, 0.2374], ["Rh", "2a", 0.75, 0.25, 0], ["Bi", "2b", 0.75, 0.25, 0.5], ["Bi", "2c", 0.25, 0.25, 0.8484]], "relaxed_in": "r²SCAN+rVV10", "before_relaxation": {"source": "a calculated one from the Alexandria database", "space_group": "P4/nmm", "origin_choice": 2, "cell": {"a": 4.592, "c": 9.871}, "sites": [["Ca", "2c", 0.25, 0.25, 0.2331], ["Rh", "2a", 0.75, 0.25, 0], ["Bi", "2b", 0.75, 0.25, 0.5], ["Bi", "2c", 0.25, 0.25, 0.8444]]}}, "notes_on_the_results": {"notes": ["The values with spin–orbit coupling rest on a further run, with no atom moved and the spins started along c. All the others leave it out. In our tests on four compounds of Pb, formation energies lay 0.12 eV per atom below measured enthalpies on average without the coupling, and 0.03 below with it. Its states at the Fermi level have no value with spin–orbit coupling, since the further runs, on their own k-points, don't agree well enough with the ground state.", "The relaxed crystal is itself among the listed phases, one from Alexandria.", "The magnetic order is undecided, since the lowest states are too close to rank with confidence. DFT often gives a metal weak moments that the real one lacks, so this one's may not be real.", "No value is given for the states at the Fermi level or the Sommerfeld coefficient, since the k-mesh may be too coarse for them."], "on_the_method": {"known_error": "On compounds with a large volume per atom in our tests, it missed measured formation enthalpies by 0.06 eV per atom and volumes by 1.7% on average. Its competing phases and elements may have used any of our builds. Put on one zero, their energies agreed within 0.13 meV per atom in nine of ten, but about one magnetic run in fifty ended in another state."}}, "run_times": {"relaxation_and_ground_state": ["The learned potential PET-MAD, first guess at the structure, which DFT may not use (8 atoms): 9 s on 4 vCPUs (Intel Xeon).", "r²SCAN+rVV10 single point, 6 runs (8 atoms): from 7 s (75 k-points, spin-polarised) to 31 s (200 k-points, spin-polarised, light settings) on 4 vCPUs (Intel Xeon), summing to 1.7 min.", "r²SCAN+rVV10 single point, 10 runs (spin-polarised): from 10 s (16 atoms, 100 k-points, light settings) to 53 s (16 atoms, 256 k-points) on 16 vCPUs (Intel Xeon), summing to 4.8 min.", "r²SCAN+rVV10 relaxation, 3 runs (spin-polarised): from 28 s (8 atoms, 432 k-points, 5 steps) to 63 s (16 atoms, 256 k-points, 5 steps) on 16 vCPUs (Intel Xeon), summing to 2.0 min.", "r²SCAN+rVV10 single point (8 atoms, 192 k-points, spin-polarised, light settings): 2.6 min on 4 vCPUs (Intel Xeon).", "r²SCAN+rVV10 single point with band energies (8 atoms, 512 k-points, bands at 121 k-points, spin-polarised): 43 s on 16 vCPUs (Intel Xeon).", "r²SCAN+rVV10 single point with density of states (8 atoms, 147 k-points, 1,176-point k-mesh for the density of states, spin-polarised): 19 s on 16 vCPUs (Intel Xeon).", "r²SCAN+rVV10+SOC single point with density of states (8 atoms, 147 k-points, 1,176-point k-mesh for the density of states): 71 s on 16 vCPUs (Intel Xeon).", "Together these used 2.7 vCPU-hours."]}}